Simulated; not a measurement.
{"formula": "RuSb2", "space_group": "Pnnm", "property": "the gap and the moments in a hybrid functional", "method": {"name": "a hybrid functional, starting from the crystal as relaxed in r²SCAN", "program": "dft", "settings": {"hybrid": "r2SCANh"}, "run_in": "r²SCANh", "as_run": ["The DFT code calculated the crystal as relaxed in r²SCAN, with no atom moved, in r²SCANh, which has 10% exact exchange at every range, with the rest of exchange and correlation from r²SCAN."], "in_general": "Bands and any moments are made self-consistent in the hybrid from the ground state's magnetic order, with atoms held and without spin–orbit coupling. The less a crystal screens, the more exact exchange it needs. In our tests against 125 nonmagnetic solids' measured gaps, HSE06 was mostly nearer where PBE0 gave under 5 eV, which averaged 0.5 too wide. PBE0 was nearer above. Beyond 6.5 eV both fell short. The DFT code gives the levels and the moments, and our own scripts find the band edges among them."}, "notes": ["The DFT code calculated the crystal as relaxed in r²SCAN, with no atom moved, in r²SCANh, which has 10% exact exchange at every range, with the rest of exchange and correlation from r²SCAN."], "structure": {"cell": {"a": 5.979, "b": 6.714, "c": 3.214}, "sites": [["Ru", "2a", 0, 0, 0], ["Sb", "4g", 0.1825, 0.3588, 0]], "relaxed_in": "r²SCAN", "starting_structure": "a measured one from the Crystallography Open Database"}, "values": {"band_gap_by_r²SCANh_in_eV": 0.57}, "notes_on_the_results": {"notes": ["Band gap (r²SCANh): 0.57 eV, indirect, from the zone-boundary point k = (0.5, 0.5, 0.5) to a point near k = (0, 0, 0.28). The least direct gap is 1.00 eV, at a point near k = (0, 0.29, 0.26). r²SCAN's own gap is 0.15 eV, and its least direct gap is 0.60 eV. Here k is in the reciprocal axes of the conventional cell."]}, "run_times": {"this_calculation": ["r²SCANh single point (6 atoms, 108 k-points): 18 s on 16 vCPUs (AMD EPYC).", "r²SCANh single point with band energies, 3 runs (6 atoms, 108 k-points): from 44 s (bands at 7 k-points) to 91 s (bands at 9 k-points) on 16 vCPUs, summing to 3.3 min.", "Together these used 58 vCPU-minutes."]}}